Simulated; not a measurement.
{"formula": "Ta2MnCo3", "space_group": "R-3m", "property": "magnetocrystalline anisotropy and orbital moments", "method": {"name": "r²SCAN with spin–orbit coupling, by second variation with a local stand-in for r²SCAN's exchange–correlation kernel in the spins' response", "program": "dft", "known_error": "On 20 ferromagnetic metals in our tests, given their measured structures and orders, it had the measured easy direction for 15 and the anisotropy constant within a factor of two for 10, but another order can reverse its sign."}, "notes": ["Orbital moments are means over a site's atoms, within atomic spheres, in second variation, and positive where parallel to the atom's spin.", "The finest k-mesh has 4,096 points, with 55 empty bands and a smearing of 0.1 eV.", "The anisotropy is for 0 K, and includes the dipolar energy. We haven't tested the orbital moments against measurements.", "The remaining notes are on the crystal's structure and ground state.", "r²SCAN puts the magnetic metals Cr, Fe and Co too low in energy beside many of their compounds, so one that has been made can seem unstable, most of all where that element is among its competing phases.", "r²SCAN can give a metal moments that are too large, or that the real one lacks, and can choose the wrong order."], "caution": "Some of these results are doubtful; see the notes after them.", "structure": {"cell": {"a": 4.813, "c": 11.537}, "sites": [["Ta", "6c", 0, 0, 0.3714], ["Mn", "3a", 0, 0, 0], ["Co", "9d", 0.5, 0, 0.5]], "relaxed_in": "r²SCAN", "starting_structure": "a calculated one from the Alexandria database"}, "values": {"anisotropy_constant_MJ_per_m3": -14.1, "anisotropy_energy_meV_per_magnetic_atom": -1.7, "easy_plane_at_right_angles_to": "c", "direction_is_clear_of_the_k_point_error": true, "field_that_turns_it_out_of_the_plane_T": 62, "spin_magnetisation_T": 0.57, "orbital_moments_μB": {"spins along c": {"Ta": -0.032, "Mn": 0.024, "Co": 0.045}, "spins along a": {"Ta": -0.036, "Mn": 0.007, "Co": 0.066}}}, "ground_state": {"method": "r²SCAN", "program": "dft", "energy_above_hull_meV_per_atom": 135, "magnetic_order": "ferromagnetic", "kind_of_order_is_decided_in_this_method": false}, "notes_on_the_results": {"notes": ["Spin–orbit coupling is added to the collinear state by second variation. In r²SCAN the spin moments within atomic spheres are Ta −0.36, Mn 2.50, Co 0.82 μB. The magnetic atoms are taken to be those of Mn and Co.", "The spins lie in the plane at right angles to c. Along c they cost 1.70 meV per magnetic atom more, so K = −14.12 MJ/m³, to within about 0.25 from the k-points and their smearing.", "In meV per magnetic atom, the energy along a less that along c is made of −1.72 from spin–orbit coupling in second variation and +0.02 from the dipolar fields of every atom's moment (without a sample's shape). Half the change in each element's spin–orbit energy is Ta −1.36, Mn −0.12, Co −0.27. That splits what two elements cause together equally between them, and would add up to the first part if second order were exact.", "As a magnet it has no easy axis, and so no magnetic hardness.", "The DFT code's own check of how the spins respond is poor here, so second variation may be far off a self-consistent result.", "The remaining notes are on the crystal's structure and ground state.", "The magnetic order is undecided, since the lowest states are too close to rank with confidence."]}, "run_times": {"this_property": ["r²SCAN single point with force-theorem magnetic anisotropy (6 atoms, 8×8×8 k-mesh, spin-polarised): 71 s on 4 vCPUs (AMD EPYC).", "r²SCAN single point with force-theorem magnetic anisotropy (6 atoms, 8×8×8 k-mesh, 16×16×16 k-mesh for the non-self-consistent bands, spin-polarised): 53 s on 16 vCPUs (AMD EPYC).", "pymatgen, Ewald sums of magnetic dipoles: 1 s on 4 vCPUs (AMD EPYC).", "Together these used 19 vCPU-minutes."]}}